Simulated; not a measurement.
{"formula": "Ba2IrF8", "space_group": "C2/m", "property": "effective masses", "method": {"name": "r²SCAN without spin–orbit coupling or phonons, as the bare bands' conductivity masses, averaged over each edge's carriers at 300 K", "program": "The DFT code and BoltzTraP2 26.3.1", "known_error": "We have no test on magnets or on bands as narrow as its electrons' and holes', whose masses depend strongly on the functional, and whose real carriers often hop as small polarons."}, "notes": ["A carrier's mass is the harmonic mean over directions.", "The distance to the next band is the least at one k-point, among the states within 0.1 eV of the edge.", "The masses are averaged over magnetic domains.", "Spin–orbit coupling on its heavy atoms can change the masses markedly.", "The moments are held in their order, which a real crystal may have lost at 300 K. Another order, even of nearly the same energy, can halve or double a heavy mass.", "Values are capped at 50 mₑ. A heavier mass is only rough, and the interpolation's noise can make it far too light.", "The remaining notes are on the crystal's structure and ground state.", "The magnetic orders were compared without spin–orbit coupling, which is strong on Ir, and can change which is lowest.", "r²SCAN can choose the wrong magnetic order, or give one to a crystal that really has none."], "caution": "Some of these results are doubtful; see the notes after them.", "values": {"electron_mass_mₑ": "over 50", "electron_masses_by_direction_mₑ": {"at 3° from a": "over 50", "along b": "over 50", "at 3° from the normal to the ab plane": "over 50"}, "electron_density_of_states_mass_mₑ": 21, "effective_density_of_conduction_states_at_300_K_per_cm3": 2.4e+21, "distance_to_the_next_conduction_band_of_its_spin_eV": 2.31, "hole_mass_mₑ": "over 50", "hole_masses_by_direction_mₑ": {"at 12° from the normal to the bc plane": "over 50", "along b": "over 50", "at 12° from c": "over 50"}, "hole_density_of_states_mass_mₑ": 28, "effective_density_of_valence_states_at_300_K_per_cm3": 3.8e+21, "distance_to_the_next_valence_band_of_its_spin_eV": 0.29}, "structure": {"cell": {"a": 10.709, "b": 8.011, "c": 4.929, "beta": 109.76}, "sites": [["Ba", "4i", 0.3355, 0, 0.6393], ["Ir", "2a", 0, 0, 0], ["F", "4i", 0.1099, 0, 0.765], ["F", "4i", 0.411, 0, 0.1932], ["F", "8j", 0.1195, 0.1693, 0.2427]], "relaxed_in": "r²SCAN", "starting_structure": "a calculated one from the Alexandria database"}, "ground_state": {"method": "r²SCAN", "program": "dft", "energy_above_hull_meV_per_atom": 49, "magnetic_order": "antiferromagnetic"}, "notes_on_the_results": {"notes": ["Electrons: 62 mₑ at 3° from a, 110 along b and 840 at 3° from the normal to the ab plane, with a harmonic mean of 110. Their density-of-states mass, with all bands and valleys, is 21.1 mₑ. At the edge's own wavevector, the next band of its spin lies 2.42 eV higher. Among the states within 0.1 eV of the edge, that vertical distance falls to about 2.31 eV.", "Holes: 540 mₑ at 12° from the normal to the bc plane, 850 along b and 1300 at 12° from c, with a harmonic mean of 790. Their density-of-states mass, with all bands and valleys, is 28.2 mₑ. At the edge's own wavevector, the next band of its spin lies 0.30 eV lower. Among the states within 0.1 eV of the edge, that vertical distance falls to about 0.29 eV.", "The gap of these bands, 0.56 eV, is well under HSE06's, 2.18, so their edges may be other states than the real ones, or have other shapes.", "The magnetic cell is twice as large as the crystal's primitive cell. That folds the bands, so the next band can be the same one, brought from another wavevector.", "The remaining notes are on the crystal's structure and ground state.", "Without a U, the gap in r²SCAN of a compound with moments on an open d shell can be several times too narrow."]}, "run_times": {"this_property": ["r²SCAN single point with band energies, 5 runs (22 atoms, 112 k-points, spin-polarised): from 26 s (bands at 1 k-point) to 2.0 min (bands at 320 k-points) on 16 vCPUs (AMD EPYC), summing to 5.1 min.", "BoltzTraP2, band interpolation and Boltzmann transport (22 atoms, 8 bands, 74 irreducible k-points): 5 s on 4 vCPUs (AMD EPYC).", "Together these used 82 vCPU-minutes."]}}